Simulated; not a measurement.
{"formula": "Pb2ZrTiO6", "space_group": "P4mm", "property": "point defect", "of": {"defect": "Ti on Zr's site"}, "method": {"name": "DD-RSH-CAM supercell at one k-point, with the atoms held where r²SCAN left them after a search in PBEsol, and corrected for its size", "program": "VASP 6.6.1, with our DFT code for the band gap and the permittivities, and pydefect 0.10.1 for the correction", "known_error": "This sort of defect wasn't checked systematically, but donors' levels deeper than 0.1 eV were 0.4 eV from measured ones on average, and anion vacancies' 0.2 eV."}, "notes": ["Charges from +4 to −2 were calculated, in a supercell of 80 atoms whose images lie 11.3 Å apart. There, at one mean-value k-point, away from Γ, VASP relaxed 21 defect structures with PBEsol, and then, with r²SCAN, the best at each charge that the defect held. A relaxation stops, often at its first step in the second functional, once it is predicted to gain under 4 meV more in the first or 8 meV in the second, and that gain is counted. One that runs out of steps may have up to 50 meV left. The size correction (after Kumagai and Oba) uses a static permittivity of 20 to 161 by axis.", "Where Ti has a partly filled d or f shell, its levels are less sure, since its structures and spins are r²SCAN's, and a hybrid too can misplace such a shell.", "An electron that might trap itself beside it wasn't sought. This Ti has no valence electron left to give once the defect's charge is 0, so at +4 the further holes are on the host's atoms, some of which may have formed a new bond. Only the nearest neighbours are listed, so longer bonds may be left out.", "The remaining notes are on the crystal's structure and ground state.", "The gap in r²SCAN is typically 20 to 30% too narrow, by our tests.", "With spin–orbit coupling a gap in r²SCAN is usually too narrow, so it needn't be nearer the real one than the gap without."], "caution": "Some of these results are doubtful; see the notes after them.", "values": {"host_band_gap_eV": 3.89, "stable_charges": null, "transition_levels": [{"charges": "+4/0", "above_valence_band_eV": null, "below_conduction_band_eV": null}, {"charges": "0/-1", "above_valence_band_eV": null, "below_conduction_band_eV": null}]}, "structure": {"cell": {"a": 5.646, "c": 4.324}, "sites": [["Pb", "2c", 0.5, 0, 0], ["Zr", "1a", 0, 0, 0.4384], ["Ti", "1b", 0.5, 0.5, 0.4486], ["O", "1a", 0, 0, 0.8948], ["O", "1b", 0.5, 0.5, 0.8516], ["O", "4d", 0.2584, 0.2584, 0.3537]], "relaxed_in": "r²SCAN", "starting_structure": "a calculated one from the Materials Project"}, "ground_state": {"method": "r²SCAN", "program": "our DFT code", "energy_above_hull_meV_per_atom": 21, "magnetic_order": "none"}, "notes_on_the_results": {"notes": ["VASP then ran DD-RSH-CAM on six of the defect's structures and on the perfect cell, with the atoms held. Those are the states that were stable in r²SCAN or might become so, and the hybrid hasn't tested any other charge. The valence-band top is the perfect cell's highest level, moved by r²SCAN's step from its k-point to the true top, and the gap of 3.9 eV is DD-RSH-CAM's by our DFT code. These values leave out spin–orbit coupling, which narrows the ground state's gap by 0.18 eV. DD-RSH-CAM's share of exact exchange falls from 100% at short range to 17% at long range, which is the inverse of the crystal's electronic permittivity, and is half way between at 0.3 Å. Where a band edge is made of d levels whose shell isn't full, DD-RSH-CAM's gap can be far too wide: by 1 to 3 eV in the monoxides from MnO to NiO (Liu et al., 2020, J. Phys.: Condens. Matter 32, 015502). In our tests it is 0.7 eV too wide in TiO₂, whose shell is empty, and in LiCoO₂, whose cobalt has no moment, it is 6.5 eV where HSE06 gives 4.2.", "As the Fermi level rises through the gap, the defect's charge seems to go from +4 to 0, then −1. (+4/0) isn't settled: at a charge of +1, its electron might trap itself in so polar a crystal, and no distortion that would trap it was calculated. The charge of 0 may not be stable at all, since the state at a charge of +1 may lie lower. (0/−1) isn't settled, and came out 3.31 eV above the valence-band top and 0.58 eV below the conduction-band bottom.", "Counting from the valence-band top, the study from r²SCAN's energies, in HSE06's gap of 3.5 eV, has (+4/0) unsettled at 0.18 eV; (0/−1) at 3.07 eV. That puts (0/−1) 0.40 eV below HSE06's conduction-band bottom.", "At a charge of 0, it has 6 O at 1.78 to 2.41 Å, where Zr had 6 O at 1.97 to 2.35 Å. At a charge of −1, with one unpaired electron and 86% of the atoms' spin on one Ti, it has 6 O at 1.82 to 2.43 Å, where Zr had 6 O at 1.97 to 2.35 Å. At a charge of +4, it has 6 O at 1.83 to 2.11 Å, where Zr had 6 O at 1.97 to 2.35 Å, and lies 0.5 Å off the site, and one O atom has moved 1.5 Å off its site.", "At a charge of +3, DD-RSH-CAM leaves a force of 2.7 eV/Å, net of any in the perfect cell, on an atom of a localised state that misses being stable by 0.27 eV, so that state might gain up to some tenths of an eV by relaxing.", "These further numbers aren't settled. By DD-RSH-CAM's own states, at +4, +3, +2, 0, −1 and −2, (+4/0) lies 0.55 eV above the valence-band top."]}, "run_times": {"this_property": ["Our DFT code, r²SCAN DFPT permittivity and Born charges with their ground state (10 atoms, 72 k-points, further k-points of its own for the field's response): 14 s on 4 vCPUs (AMD EPYC).", "Our DFT code, RPA@r²SCAN dielectric matrix at one q-point with its ground state (10 atoms, 4 k-points, 1,237 empty bands, 150 eV screening cutoff): 17 s on 16 vCPUs (AMD EPYC).", "Our DFT code, DD-RSH-CAM single point (10 atoms, 64 k-points): 17 s on 16 vCPUs (Intel Xeon 6975P-C).", "Our DFT code, DD-RSH-CAM's screened stand-in single point with band energies (10 atoms, 64 k-points, bands at 2 k-points): 37 s on 16 vCPUs (AMD EPYC).", "Our DFT code, r²SCAN single point (10 atoms, 72 k-points): 4 s on 4 vCPUs (AMD EPYC 9R45).", "Our DFT code, HSE06 single point with band energies (10 atoms, 64 k-points, bands at 2 k-points): 24 s on 16 vCPUs (Intel Xeon 6975P-C).", "Our DFT code, r²SCAN single point with band energies (10 atoms, 175 k-points, bands at 4 k-points): 6 s on 4 vCPUs (AMD EPYC).", "Our DFT code, r²SCAN DFPT Γ-point phonons, permittivity and Born charges with their ground state (10 atoms, 72 k-points, further k-points of its own for the field's response): 61 s on 4 vCPUs (Intel Xeon 6975P-C).", "Our DFT code, r²SCAN DFPT Γ-point phonons with their ground state (10 atoms, 250 k-points): 62 s on 4 vCPUs (Intel Xeon 6975P-C).", "pydefect, finite-size charge corrections, 34 runs: 2 to 12 s each on 4 vCPUs, summing to 1.8 min.", "Its runs, timed or not, include those on the perfect crystal, and the semilocal search for the defect's structures."]}}